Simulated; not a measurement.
{"formula": "CaBr2·6H2O", "space_group": "P321", "property": "dielectric response", "method": {"name": "r²SCAN perturbation theory for the field, and r²SCAN+rVV10 finite displacements for the vibrations, at 0 K", "program": "dft"}, "notes": ["Harmonic stretches of bonds to H lie several per cent above the real ones.", "Any group that turns in the real crystal, and would add to the static permittivity, is held here in one orientation.", "The indices and the reflectance, at normal incidence, hold well below the gap and above the vibrations, and the polarisability is by Clausius and Mossotti's relation. A single permittivity is a mean over directions, and the single index and the reflectance follow from the mean electronic permittivity. The principal indices are listed lowest first, and the birefringence is their spread.", "Tensors have x along a and y in the plane of a and b, and a Born tensor is that of the atom at its site's listed position, with a row for each direction of the field. An element's sites are numbered in the structure's order.", "The listed frequencies are harmonic, at Γ and transverse, with each degenerate set given once. Stability away from Γ wasn't calculated.", "The static permittivity is for a cell that keeps its shape, so it leaves out any part from a piezoelectric strain.", "The remaining notes are on the crystal's structure and ground state.", "The gap in r²SCAN+rVV10 is typically 20 to 30% too narrow, by our tests."], "structure": {"cell": {"a": 8.053, "c": 3.903}, "sites": [["Ca", "1a", 0, 0, 0], ["O", "3e", 0.3015, 0, 0], ["O", "3f", 0.7952, 0, 0.5], ["H", "6g", 0.0968, 0.4229, 0.0984], ["H", "6g", 0.1097, 0.7759, 0.5286], ["Br", "2d", "1/3", "2/3", 0.4447]], "relaxed_in": "r²SCAN+rVV10", "starting_structure": "a measured one from the Crystallography Open Database"}, "values": {"static_permittivity": 6.83, "electronic_permittivity": 2.58, "ionic_permittivity": 4.25, "refractive_index": 1.6, "principal_refractive_indices": [1.574, 1.62, 1.62], "birefringence": 0.046, "reflectance_below_the_gap": 0.054, "electronic_polarisability_Å3_per_formula_unit": 18.0, "static_permittivity_tensor": [[5.42, 0, 0], [0, 5.42, 0], [0, 0, 9.64]], "electronic_permittivity_tensor": [[2.62, 0, 0], [0, 2.62, 0], [0, 0, 2.48]], "born_charges_e": [{"site": "Ca", "mean": 2.47, "tensor": [[2.52, 0, 0], [0, 2.52, 0], [0, 0, 2.38]]}, {"site": "O1", "mean": -1.16, "tensor": [[-0.99, 0, 0], [0, -1.36, 0.2], [0, 0.21, -1.12]]}, {"site": "O2", "mean": -1.13, "tensor": [[-1.14, 0, 0], [0, -1.31, 0.01], [0, -0.08, -0.94]]}, {"site": "H1", "mean": 0.56, "tensor": [[0.4, 0.34, 0.13], [0.32, 0.67, 0.26], [0.12, 0.27, 0.61]]}, {"site": "H2", "mean": 0.56, "tensor": [[1.0, -0.09, -0.04], [-0.11, 0.34, 0.04], [-0.11, 0.06, 0.35]]}, {"site": "Br", "mean": -1.16, "tensor": [[-1.26, 0.02, 0], [-0.02, -1.26, 0], [0, 0, -0.96]]}], "infrared_active_frequencies_cm-1": [71, 79, 117, 118, 132, 174, 179, 200, 217, 227, 248, 255, 314, 394, 397, 416, 446, 509, 539, 557, 685, 705, 713, 1609, 1650, 3511, 3526, 3545, 3546, 3562, 3643], "permittivity_that_each_adds": [0.71, 0.07, 1.27, 0.69, 0.0, 0.01, 0.12, 0.06, 0.02, 0.04, 0.0, 0.09, 0.04, 0.02, 0.1, 0.01, 0.66, 0.01, 0.04, 0.12, 0.03, 0.02, 0.03, 0.02, 0.0, 0.0, 0.03, 0.03, 0.0, 0.01, 0.0], "other_optical_frequencies_cm-1": [61, 250, 288, 418, 687, 1614, 1647, 3507, 3571], "highest_polar_longitudinal_frequency_cm-1": 3654}, "ground_state": {"method": "r²SCAN+rVV10", "program": "dft", "energy_above_hull_meV_per_atom": 0, "magnetic_order": "none"}, "notes_on_the_results": {"notes": ["Of the 4.25 that the ions add to the mean permittivity, 1.27 comes from the vibration at 117 cm⁻¹ (kinetic energy 37% Ca, 36% Br and 23% O), 0.71 from that at 71 cm⁻¹ (44% Br, 30% O and 22% Ca) and 0.69 from that at 118 cm⁻¹ (82% O and 10% Ca). The polar vibrations' mean frequency, weighted by what each adds and taken over inverse squares, is 118 cm⁻¹.", "The lowest optical vibration's kinetic energy is 100% Br, and the highest one's 93% H.", "The remaining notes are on the crystal's structure and ground state.", "Its volume ends 5% smaller than in the measured structure from which it began. The calculation leaves out thermal and zero-point expansion."], "on_the_method": {"known_error": "In our tests against measurements, in r²SCAN, electronic permittivities of main-group and closed-shell compounds were typically 4% too high (65 crystals), and static ones under 20 were 4% off (85, mostly measured at room temperature), but no tested crystal was molecular or hydrogen-bonded."}}, "run_times": {"this_property": ["r²SCAN+rVV10 finite-difference Γ-point phonons with their ground state (21 atoms, 45 k-points): 57 s on 16 vCPUs (AMD EPYC).", "r²SCAN DFPT permittivity and Born charges with their ground state (21 atoms, 45 k-points, further k-points of its own for the field's response): 13 s on 16 vCPUs (Intel Xeon).", "Together these used 19 vCPU-minutes."]}}